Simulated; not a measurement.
{"material": "amorphous In₈₁Ge₁₉ oxide", "family": "amorphous oxide semiconductors", "design": {"base": "In", "second": "Ge", "second_percent": 19, "third": null, "third_percent": 0, "fourth": null, "fourth_percent": 0}, "nominal_atomic_percent": {"Ge": 7.32, "In": 31.21, "O": 61.46}, "method": "One cell of this glass, which learned potentials quenched from the melt and DFT then relaxed. One cell's values scatter about the glass's. Springs kept the hot anions from pairing. So fast a quench leaves more disorder than a real glass has, and the composition may really crystallise or unmix. VASP then calculated the cells in r²SCAN+rVV10 at one k-point, without spin. A cell counts as relaxed if no force is over 0.15 eV/Å. A learned potential proposes how the ions follow a strain or a field, and directions in which it slides are pinned. That can leave one cell's modulus a fifth too high. The moduli are Voigt's averages, an upper bound. Neighbours are counted within 1.32 times the cation's usual distance to its three nearest anions, and their means are over the cations. The mean bond length averages each kind of bond's median. The formation energy is from the elements' crystals and molecules, whose runs had their own cutoff and k-meshes, with no correction. The electrons' responses are plain r²SCAN's. ε∞ is from our DFT code, by perturbation theory on a 3×3×3 mesh, with the cells as VASP had relaxed them. The ions' part of κ is VASP's, with Born charges from a finite field at one k-point. The spectrum is VASP's, of independent electrons on a 3×3×3 mesh, with the empty bands raised by HSE06's shift. Tauc's line is fitted where α is 30,000 to 200,000 per cm, and no gap is given where it ends well below the cells' lowest transitions. The index is at 633 nm, from our DFT code's ε∞, with that spectrum's dispersion.", "check_against_measurements": {"summary": "Against measurements on dense films and bulk glasses of oxides and oxynitrides, this method's mean error, and its root-mean-square error in a change, were: density 1% low and 5% (45 cases); Young's modulus 18% low and 21% (29 cases); index 1% high and 3% (34 cases); dielectric constant κ 3% low and 37% (76 cases); Tauc gap 13% low and 23% (31 cases, and 1 with no value). Over amorphous materials of all sorts, they were 1% high and 2% for 50 bond lengths, and 1% high and 13% for 53 coordination numbers. No formation energy or thermal conductivity was compared. Those cases had ε∞ from VASP's finite field at one k-point, so the index and κ with our DFT code's ε∞ haven't been compared with measurements.", "properties": {"density": {"bar": "met", "least_change_taken_as_resolved": "12%"}, "Young's modulus": {"bar": "missed, with an error in a change of 21% (23% among films), against a bar of 11% and 64% for predicting no change", "least_change_taken_as_resolved": "26%"}, "refractive index": {"bar": "missed, with an error in a change of 4.1% among films, against a bar of 3.5% and 19% for predicting no change", "least_change_taken_as_resolved": "7%"}, "dielectric constant κ": {"bar": "missed, with an error in a change of 37% (45% among films), against a bar of 15% and 90% for predicting no change", "least_change_taken_as_resolved": "57%"}, "mean bond length": {"bar": "missed, with an error in a change of 2.7% among films, against a bar of 2% and 22% for predicting no change", "least_change_taken_as_resolved": "4%"}, "mean coordination number": {"bar": "missed, with an error in a change of 13% (15% among films), against a bar of 10% and 69% for predicting no change", "least_change_taken_as_resolved": "17%"}}}, "atoms_in_the_cell": {"Ge": 7, "In": 32, "O": 62}, "density_g_per_cm3": 6.703, "mean_coordination": 5.667, "mean_bond_length_angstrom": 2.127, "formation_energy_ev_per_atom": -1.807, "static_dielectric_constant": 17.726, "refractive_index": 2.139, "electronic_dielectric_constant": 4.336, "hse06_gap_between_levels_at_gamma_ev": 2.352, "failures": ["It gave no elastic constants. They came out unstable, which this method's noise can cause."], "structure_from_the_learned_potential": {"cubic_cell_side_angstrom": 10.885, "positions_angstrom": {"Ge": [[0.403, 5.955, 10.047], [7.108, 9.836, 1.801], [1.162, 5.048, 6.909], [8.488, 2.038, 3.866], [2.271, 10.596, 3.555], [6.944, 5.277, 6.566], [2.521, 8.516, 7.051]], "In": [[4.209, 0.67, 8.364], [1.493, 2.536, 9.279], [5.501, 8.415, 7.787], [6.461, 6.47, 10.583], [4.035, 5.977, 4.809], [3.114, 8.101, 10.092], [9.492, 7.41, 2.243], [7.662, 0.044, 7.211], [9.51, 4.982, 4.394], [6.765, 3.23, 8.914], [5.827, 2.645, 5.489], [9.326, 4.28, 0.674], [2.358, 2.324, 5.701], [0.052, 10.134, 8.021], [9.238, 0.945, 10.436], [4.227, 8.067, 2.257], [5.225, 10.526, 5.039], [3.761, 2.793, 2.783], [3.797, 4.769, 0.12], [9.457, 6.696, 7.568], [4.388, 0.052, 0.311], [6.522, 5.007, 2.91], [6.492, 2.255, 0.999], [10.372, 10.322, 4.648], [7.395, 7.971, 4.598], [8.728, 8.755, 9.803], [1.206, 7.729, 4.462], [0.52, 2.204, 2.648], [9.806, 2.346, 7.022], [1.304, 5.366, 2.172], [1.248, 10.725, 0.448], [4.126, 5.163, 7.951]], "O": [[0.697, 3.368, 7.158], [8.185, 6.253, 3.408], [4.927, 1.238, 1.917], [9.737, 0.939, 3.269], [0.967, 6.15, 8.251], [5.574, 9.334, 1.119], [0.032, 4.2, 10.083], [0.03, 1.584, 0.668], [7.983, 4.955, 7.974], [2.185, 0.849, 2.218], [5.448, 6.339, 6.528], [5.642, 3.862, 7.152], [5.641, 0.825, 6.836], [3.928, 9.525, 6.667], [7.227, 1.243, 4.766], [1.886, 3.254, 3.908], [5.499, 4.899, 9.606], [5.553, 6.969, 3.602], [9.357, 8.647, 4.023], [6.98, 7.735, 9.099], [2.589, 1.586, 7.565], [7.895, 2.13, 7.57], [4.595, 9.738, 9.368], [4.147, 1.538, 4.67], [4.525, 6.837, 0.486], [7.279, 4.326, 5.091], [5.269, 3.972, 1.484], [2.855, 9.347, 0.862], [2.661, 0.912, 10.186], [7.734, 3.079, 2.652], [7.658, 5.512, 0.996], [1.802, 9.063, 8.597], [8.044, 6.65, 6.059], [0.981, 9.417, 3.197], [9.755, 6.808, 9.618], [8.219, 8.597, 1.084], [1.971, 6.409, 10.775], [2.758, 6.698, 3.159], [1.379, 0.6, 4.8], [9.598, 2.959, 4.964], [5.474, 1.751, 9.889], [10.498, 9.925, 10.31], [7.726, 0.463, 1.205], [9.696, 0.269, 6.422], [2.897, 4.077, 9.244], [8.128, 2.825, 10.584], [0.045, 6.399, 3.504], [0.985, 9.089, 6.142], [4.82, 4.151, 4.135], [10.688, 5.736, 6.016], [10.366, 4.002, 2.487], [10.578, 6.149, 0.945], [6.728, 9.677, 3.512], [9.384, 8.775, 7.75], [3.716, 7.28, 8.264], [6.653, 9.281, 6.198], [3.726, 9.638, 3.758], [10.695, 1.309, 8.739], [2.588, 7.136, 5.895], [2.792, 4.636, 6.298], [7.961, 10.646, 9.264], [2.448, 3.839, 1.403]]}}, "structure_relaxed_by_dft": {"cubic_cell_side_angstrom": 10.863, "positions_angstrom": {"Ge": [[0.419, 5.946, 10.044], [7.098, 9.811, 1.791], [1.173, 5.059, 6.891], [8.455, 2.02, 3.859], [2.282, 10.594, 3.563], [6.935, 5.269, 6.553], [2.519, 8.487, 7.04]], "In": [[4.176, 0.653, 8.332], [1.489, 2.531, 9.278], [5.503, 8.392, 7.76], [6.47, 6.467, 10.566], [4.025, 5.966, 4.797], [3.119, 8.097, 10.07], [9.485, 7.379, 2.226], [7.635, 0.057, 7.196], [9.461, 4.973, 4.405], [6.746, 3.229, 8.897], [5.793, 2.645, 5.472], [9.325, 4.255, 0.67], [2.334, 2.353, 5.693], [0.067, 10.136, 7.998], [9.222, 0.941, 10.42], [4.209, 8.053, 2.251], [5.23, 10.507, 5.017], [3.747, 2.774, 2.759], [3.775, 4.788, 0.116], [9.444, 6.681, 7.57], [4.387, 0.056, 0.306], [6.497, 5.002, 2.884], [6.476, 2.253, 0.983], [10.341, 10.294, 4.649], [7.385, 7.949, 4.583], [8.722, 8.74, 9.779], [1.193, 7.721, 4.443], [0.503, 2.181, 2.67], [9.78, 2.359, 7.02], [1.301, 5.28, 2.25], [1.244, 10.703, 0.471], [4.121, 5.16, 7.937]], "O": [[0.7, 3.374, 7.133], [8.155, 6.243, 3.386], [4.937, 1.221, 1.926], [9.696, 0.913, 3.255], [0.965, 6.155, 8.241], [5.563, 9.311, 1.108], [0.044, 4.183, 10.05], [0.031, 1.591, 0.681], [7.984, 4.937, 7.962], [2.207, 0.87, 2.219], [5.445, 6.345, 6.508], [5.627, 3.866, 7.132], [5.61, 0.835, 6.816], [3.928, 9.495, 6.637], [7.19, 1.226, 4.765], [1.863, 3.303, 3.887], [5.494, 4.902, 9.584], [5.534, 6.963, 3.598], [9.344, 8.623, 4.0], [6.983, 7.71, 9.06], [2.546, 1.554, 7.544], [7.864, 2.135, 7.542], [4.601, 9.708, 9.342], [4.101, 1.529, 4.649], [4.533, 6.832, 0.489], [7.266, 4.312, 5.076], [5.246, 3.963, 1.468], [2.853, 9.329, 0.877], [2.649, 0.9, 10.165], [7.694, 3.066, 2.649], [7.654, 5.478, 0.987], [1.807, 9.063, 8.584], [8.047, 6.633, 6.041], [0.988, 9.417, 3.18], [9.726, 6.784, 9.629], [8.194, 8.557, 1.072], [2.007, 6.398, 10.73], [2.747, 6.678, 3.157], [1.345, 0.647, 4.767], [9.574, 2.94, 4.956], [5.459, 1.74, 9.869], [10.477, 9.901, 10.312], [7.718, 0.464, 1.195], [9.667, 0.282, 6.411], [2.897, 4.062, 9.214], [8.116, 2.82, 10.552], [0.035, 6.369, 3.522], [1.001, 9.1, 6.113], [4.808, 4.14, 4.118], [10.654, 5.721, 6.014], [10.317, 3.974, 2.502], [10.606, 6.12, 0.964], [6.717, 9.656, 3.504], [9.402, 8.754, 7.736], [3.704, 7.265, 8.236], [6.657, 9.266, 6.182], [3.724, 9.611, 3.767], [10.663, 1.317, 8.728], [2.546, 7.09, 5.894], [2.802, 4.612, 6.273], [7.941, 10.624, 9.241], [2.437, 3.807, 1.372]]}}, "run_times": ["r²SCAN response to a field in our DFT code, 4 runs (101 to 104 atoms): 28 to 32 s each on one H100."]}